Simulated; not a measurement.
{"formula": "Hf3PdCu2Al3", "space_group": "P-62m", "property": "optical response and colour of a metal", "method": {"name": "r²SCAN", "program": "dft", "known_error": "In our tests on 21 metals, its reflectance near 633 nm missed the measured one by 4 percentage points in the median, but by 19 to 28 in copper, TiN and AuAl₂, and in an earlier test by 38 in VN."}, "notes": ["The spectrum is that of independent particles, without local fields or spin–orbit coupling. The free electrons' damping isn't calculated, but taken as 0.1 eV. The transitions between bands are smeared by 0.1 eV, and their lifetimes, which would smooth peaks and dips, are left out.", "A reflectance is a flat surface's at normal incidence, and the colour is that of its mirror reflection in daylight. They and ε are means over polarisations. The film is free-standing and has that mean ε, and the sunlight is AM1.5G. The sphere is far smaller than the wavelength, and a value for a range is a mean over photon energy.", "r²SCAN puts the filled d bands of Cu too high, so any transitions from them begin too low, in a true metal by some tenths of an eV.", "The lowest plasmon is taken as the first energy at which ε₁ rises through zero with an ε₂ under 2, or under 5 if that zero is sharp. The strongest peak of energy loss can lie far higher. Over 8 eV ε₁ often grazes zero, so the plasmon can be many eV wide, and another zero could have counted. Its energy hasn't been tested against measurement."], "values": {"unscreened_plasma_energy_of_free_electrons_eV": 2.9, "least_unscreened_plasma_energy_over_polarisations_eV": 2.08, "polarisation_of_plasmon_and_onset": "along c", "lowest_plasmon_eV": 16.26, "interband_onset_eV": null, "reflectance_percent": {"450 nm": 50, "550 nm": 50, "633 nm": 52, "650 nm": 52}, "permittivity_at_633_nm": {"ε1": 2.6, "ε2": 20}, "interband_ε2": {"0.5 eV": 37, "0.75 eV": 40, "1 eV": 33, "1.25 eV": 34, "1.5 eV": 26, "2 eV": 20, "3 eV": 15, "5 eV": 9.6}, "colour_CIELAB": {"L*": 77, "a*": 0, "b*": 1, "C*": 1}, "sunlight_absorbed_by_an_opaque_piece_percent": 45, "daylight_through_a_10_nm_film_percent": 23, "width_of_hyperbolic_range_eV": 0.0, "absorption_of_a_small_sphere_in_water_um2_per_um3": {"400 to 700 nm": 14, "700 to 1350 nm": 5.3}, "mean_interband_ε2_from_800_to_2500_nm": 34}, "structure": {"cell": {"a": 6.51, "c": 4.038}, "sites": [["Hf", "3f", 0.4247, 0, 0], ["Pd", "1a", 0, 0, 0], ["Cu", "2d", "1/3", "2/3", 0.5], ["Al", "3g", 0.7501, 0, 0.5]], "relaxed_in": "r²SCAN", "starting_structure": "a calculated one from the Open Quantum Materials Database"}, "ground_state": {"method": "r²SCAN", "program": "dft", "energy_above_hull_meV_per_atom": 0, "magnetic_order": "none"}, "notes_on_the_results": {"notes": ["The free electrons' plasma energy is 2.90 eV (2.1 across c and 4.1 along c). The plasmon is given for light polarised along c, where the crystal conducts best. That polarisation's ε₁ first rises through zero at 1.58 eV, but with an ε₂ of 13 that is too damped to count as a plasmon. The lowest zero that is sharp, or has little loss, is the plasmon at 16.26 eV.", "Up to 8 eV, the mean ε₂ of the transitions between bands has a local peak of 11 at 5.8 eV. For light polarised along c, the ε₂ of the transitions between bands is already over 1 at 0.3 eV, the lowest energy that is looked at, so no onset is given. A clear window, in which it stays under 1 just above the plasmon, is looked for only where the plasmon lies under 5 eV.", "At 633 nm, by axis, ε is −0.76 + 23i across c and 9.3 + 14i along c. Depending on the polarisation, it reflects 57% across c and 42% along c, a contrast of 15 points.", "The absorption of a small sphere of it in water has no strong, clear peak between 0.5 and 5 eV, but rises to 47 μm² per μm³ by 5 eV. The sphere's plasmon needs ε₁ near −3.5 and a small ε₂.", "From 0.3 eV, the lowest energy that is looked at, to 1.58 eV, ε₁ is negative for one polarisation and positive for another, and that is the widest of several such stretches. But to count as hyperbolic it has to be larger in size than ε₂ in both, and no such range is 0.05 eV wide. Within that stretch it comes nearest at 0.55 eV, where ε is 25 + 39i across c and −29 + 44i along c."]}, "run_times": {"this_property": ["r²SCAN single point with independent-particle optics (9 atoms, 539 k-points, 137 bands, k·p interpolation between the k-points): 86 s on 4 vCPUs (AMD EPYC)."]}}